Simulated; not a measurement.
{"material": "AuGa₂ on Si(110)", "family": "metallic compounds on silicon and germanium", "design": {"semiconductor": "Si", "face": "(110)", "contact": "AuGa2"}, "name": "AuGa₂ on Si(110)", "semiconductor": "Si", "semiconductor_face": "(110)", "contact": "AuGa2", "contact_structure": "fluorite type", "contact_space_group": "Fm-3m", "spin": "none, so any magnetic order is left out", "terminating_element": null, "segregated_element": null, "method": "Periodic cells of alternating semiconductor and contact, each with two interfaces and its own orientation of the contact, which takes the strain. The learned potential PET-MAD chose each cell's endings and arrangement. Our DFT code then relaxed all but the semiconductor's middle in r²SCAN (PAW, 480 eV). A barrier joins r²SCAN's Fermi level to the bulk's HSE06 band edges through the electrostatic potential in that middle, with spin–orbit coupling in the valence edge. It and the interface energy are means of the cell's two interfaces. The interface energy is against the bulk semiconductor and the strained contact, whose strain energy is the learned potential's, at the chemical potentials given, which are in the middle of any range that is left free, and against the pure element for any added atoms. That with no reservoir has each cell at the potentials that favour it least, of those that the two crystals allow. A relaxation has settled once its forces are under 0.12 eV/Å and the next step promises under 0.03 eV, or once they are under 0.35 eV/Å and two steps have gained under 0.03 eV.", "check_against_measurements": {"summary": "This method failed its comparison with measurements on such contacts. Against published barriers of 12 compound contacts on Si and Ge, half of them sputtered nitrides and most with one reading, it was 0.30 eV off (root mean square). The difference between two contacts was 0.36 eV off, which is worse than the 0.26 eV of predicting none, and had the right sign in only 7 of 18 pairs that differ by 0.2 eV or more. Three of the nitrides, including the worst miss, had an amorphous layer at the interface, which the calculation lacks, but it fails without them too. SiGe and interface energies are unchecked. So these values are this method's, and aren't known to be a real contact's.", "properties": {}}, "notes": ["every interface is clean and at 0 K; the search lets the outer 3 to 4 Å of each crystal mix, which for a reactive metal can take up most or all of the contact, as that may be only 11 Å thick", "the search is short and can miss the lowest arrangement, and the barriers have no image lowering or band bending", "the k-mesh is shifted to leave out the zone's centre, so states at a band's very edge aren't sampled; a negative barrier means that the Fermi level lies in the band, and its size is rough", "VASP supplied the band edges' small steps from the k-mesh to the true extrema, and the spin–orbit shift"], "electron_barrier_eV": 0.67, "hole_barrier_eV": 0.45, "hse06_band_gap_eV": 1.12, "interface_energy_J_per_m2": 0.81, "interface_energy_with_no_reservoir_J_per_m2": 0.84, "values_are": "means over the cells", "cells_without_a_result": 0, "barrier_standard_error_eV": 0.1, "barrier_standard_error_is": "from the 0.14 eV by which such a contact's cells usually scatter", "chemical_potentials_against_the_elements_eV": {"Si": 0.0, "Au": -0.34, "Ga": -0.17}, "cells": [{"contact_face": "(110)", "contact_strains_percent": [3.0, 3.0], "area_angstrom2": 83.7, "formula": "Au21Ga42Si104", "electron_barrier_eV": 0.6, "hole_barrier_eV": 0.52, "interface_energy_J_per_m2": 0.76, "k_mesh": [4, 4, 1], "largest_force_eV_per_angstrom": 0.032, "relaxation_settled": true, "thickest_mixed_layer_angstrom": 0.0, "contact_atoms": 63, "contact_atoms_over_3.6_angstrom_from_the_semiconductors": 45, "structure_from_the_learned_potential": {"lattice_angstrom": [[7.693, 0.0, 0.0], [0.0, 10.879, 0.0], [-3.89, 5.432, 39.68]], "species": ["Ga", "Ga", "Ga", "Ga", "Au", "Au", "Ga", "Ga", "Au", "Ga", "Ga", "Au", "Au", "Ga", "Ga", "Ga", "Ga", "Au", "Si", "Si", "Si", "Si", "Si", "Si", "Si", "Si", "Si", "Si", "Si", "Si", "Si", "Si", "Si", "Si", "Si", "Si", "Si", "Si", "Si", "Si", "Si", "Si", "Si", "Si", "Si", "Si", "Si", "Si", "Si", "Si", "Si", "Si", "Si", "Si", "Si", "Si", "Si", "Si", "Si", "Si", "Si", "Si", "Si", "Si", "Si", "Si", "Si", "Si", "Si", "Si", "Si", "Si", "Si", "Si", "Si", "Si", "Si", "Si", "Si", "Si", "Si", "Si", "Si", "Si", "Si", "Si", "Si", "Si", "Si", "Si", "Si", "Si", "Si", "Si", "Si", "Si", "Si", "Si", "Si", "Si", "Si", "Si", "Si", "Si", "Si", "Si", "Si", "Si", "Si", "Si", "Si", "Si", "Si", "Si", "Si", "Si", "Si", "Si", "Si", "Si", "Si", "Si", "Au", "Ga", "Ga", "Ga", "Ga", "Au", "Au", "Ga", "Ga", "Au", "Ga", "Ga", "Au", "Au", "Ga", "Ga", "Ga", "Ga", "Ga", "Ga", "Ga", "Au", "Au", "Au", "Ga", "Ga", "Ga", "Ga", "Ga", "Ga", "Au", "Au", "Au", "Ga", "Ga", "Ga", "Ga", "Ga", "Ga", "Au", "Au", "Au", "Ga", "Ga", "Ga"], "cartesian_positions_angstrom": [[5.947, 6.905, -15.907], [3.69, 5.357, -15.902], [6.184, 1.562, -15.683], [3.461, 10.702, -15.682], [6.241, 4.273, -15.678], [3.401, 7.99, -15.683], [0.884, 8.855, -15.62], [1.068, 3.406, -15.615], [0.975, 0.691, -15.588], [4.713, 3.208, -13.953], [4.922, 9.055, -13.95], [7.076, 7.714, -13.75], [2.563, 4.548, -13.742], [7.612, 5.214, -13.631], [2.03, 7.052, -13.633], [7.306, 10.651, -13.6], [2.324, 1.599, -13.593], [4.817, 0.691, -13.321], [7.529, 3.942, -11.572], [2.111, 8.317, -11.57], [5.584, 2.562, -11.579], [4.059, 9.695, -11.575], [3.707, 4.043, -11.522], [5.936, 8.217, -11.521], [1.808, 2.656, -11.475], [0.141, 9.608, -11.479], [7.7, 5.415, -9.705], [1.935, 6.84, -9.706], [5.792, 6.781, -9.671], [3.843, 5.474, -9.669], [5.763, 1.365, -9.563], [3.874, 10.894, -9.562], [1.934, 1.34, -9.55], [0.007, 0.037, -9.549], [5.772, 8.136, -7.718], [1.905, 8.136, -7.718], [3.858, 4.118, -7.716], [0.032, 4.116, -7.719], [5.789, 2.772, -7.686], [1.946, 2.745, -7.674], [3.841, 9.482, -7.688], [7.684, 9.508, -7.674], [5.774, 6.8, -5.775], [5.771, 1.372, -5.78], [1.925, 6.801, -5.775], [1.932, 1.362, -5.768], [-0.0, 0.006, -5.764], [0.005, 5.444, -5.773], [3.852, -0.005, -5.778], [3.85, 5.448, -5.771], [0.0, 9.519, -3.846], [0.0, 4.08, -3.846], [3.846, 9.519, -3.846], [3.846, 4.08, -3.846], [1.923, 2.72, -3.846], [1.923, 8.159, -3.846], [5.77, 2.72, -3.846], [5.77, 8.159, -3.846], [1.923, 1.36, -1.923], [1.923, 6.8, -1.923], [5.77, 1.36, -1.923], [5.77, 6.8, -1.923], [3.846, 5.44, -1.923], [3.846, 0.0, -1.923], [0.0, 5.44, -1.923], [0.0, 0.0, -1.923], [3.846, 4.08, 0.0], [3.846, 9.519, 0.0], [0.0, 4.08, 0.0], [0.0, 9.519, 0.0], [5.77, 8.159, 0.0], [5.77, 2.72, 0.0], [1.923, 8.159, 0.0], [1.923, 2.72, 0.0], [5.77, 6.8, 1.923], [5.77, 1.36, 1.923], [1.923, 6.8, 1.923], [1.923, 1.36, 1.923], [0.0, 0.0, 1.923], [0.0, 5.44, 1.923], [3.846, 0.0, 1.923], [3.846, 5.44, 1.923], [0.0, 9.519, 3.846], [0.0, 4.08, 3.846], [3.846, 9.519, 3.846], [3.846, 4.08, 3.846], [1.923, 2.72, 3.846], [1.923, 8.159, 3.846], [5.77, 2.72, 3.846], [5.77, 8.159, 3.846], [1.92, 1.354, 5.772], [1.918, 6.806, 5.778], [5.764, 1.356, 5.772], [5.77, 6.795, 5.766], [3.839, 5.439, 5.768], [3.843, -0.001, 5.775], [-0.002, 5.43, 5.779], [-0.005, 0.002, 5.774], [7.673, 4.029, 7.684], [3.823, 4.056, 7.674], [5.779, 8.173, 7.674], [1.928, 8.2, 7.687], [3.864, 9.544, 7.718], [-0.003, 9.546, 7.716], [5.737, 2.684, 7.718], [1.912, 2.684, 7.717], [3.833, 5.462, 9.548], [5.76, 6.763, 9.547], [0.005, 5.436, 9.559], [1.894, 6.787, 9.559], [7.669, 0.018, 9.671], [1.926, 1.325, 9.668], [5.761, 1.383, 9.705], [3.833, 10.838, 9.706], [3.964, 4.149, 11.477], [5.629, 8.073, 11.476], [2.069, 2.758, 11.517], [7.527, 9.46, 11.521], [0.19, 4.235, 11.571], [1.71, 7.979, 11.576], [5.934, 2.859, 11.568], [3.657, 9.358, 11.57], [0.949, 6.106, 13.314], [6.148, 7.012, 13.59], [3.435, 5.187, 13.599], [5.85, 1.589, 13.627], [3.74, 10.628, 13.628], [6.386, 9.966, 13.742], [3.202, 2.249, 13.747], [1.046, 3.587, 13.944], [0.838, 8.619, 13.956], [4.793, 6.112, 15.587], [4.885, 8.827, 15.612], [4.698, 3.394, 15.613], [2.366, 9.691, 15.678], [7.216, 2.53, 15.679], [7.279, 5.243, 15.675], [2.308, 6.979, 15.679], [7.51, 10.778, 15.9], [2.072, 1.443, 15.902], [6.09, 7.049, 17.735], [0.949, 3.44, 17.773], [3.613, 10.664, 17.79], [0.943, 6.113, 17.744], [3.479, 2.511, 17.794], [6.099, 9.716, 17.793], [0.936, 8.786, 17.776], [3.488, 5.178, 17.737], [5.962, 1.56, 17.789], [2.268, 7.044, 19.839], [4.84, 3.462, 19.839], [7.442, 10.698, 19.839], [4.787, 6.117, 19.839], [7.322, 2.494, 19.838], [2.25, 9.74, 19.84], [4.733, 8.771, 19.838], [7.305, 5.189, 19.839], [2.13, 1.534, 19.838], [6.084, 7.057, 21.943], [0.943, 3.447, 21.902], [3.606, 10.671, 21.89], [0.936, 6.12, 21.933], [3.472, 2.517, 21.882], [6.09, 9.724, 21.883], [0.928, 8.794, 21.903], [3.482, 5.184, 21.942], [5.956, 1.567, 21.887]]}, "structure_relaxed_in_r2scan": {"lattice_angstrom": [[7.693, 0.0, 0.0], [0.0, 10.879, 0.0], [-3.881, 5.429, 39.704]], "species": ["Ga", "Ga", "Ga", "Ga", "Au", "Au", "Ga", "Ga", "Au", "Ga", "Ga", "Au", "Au", "Ga", "Ga", "Ga", "Ga", "Au", "Si", "Si", "Si", "Si", "Si", "Si", "Si", "Si", "Si", "Si", "Si", "Si", "Si", "Si", "Si", "Si", "Si", "Si", "Si", "Si", "Si", "Si", "Si", "Si", "Si", "Si", "Si", "Si", "Si", "Si", "Si", "Si", "Si", "Si", "Si", "Si", "Si", "Si", "Si", "Si", "Si", "Si", "Si", "Si", "Si", "Si", "Si", "Si", "Si", "Si", "Si", "Si", "Si", "Si", "Si", "Si", "Si", "Si", "Si", "Si", "Si", "Si", "Si", "Si", "Si", "Si", "Si", "Si", "Si", "Si", "Si", "Si", "Si", "Si", "Si", "Si", "Si", "Si", "Si", "Si", "Si", "Si", "Si", "Si", "Si", "Si", "Si", "Si", "Si", "Si", "Si", "Si", "Si", "Si", "Si", "Si", "Si", "Si", "Si", "Si", "Si", "Si", "Si", "Si", "Au", "Ga", "Ga", "Ga", "Ga", "Au", "Au", "Ga", "Ga", "Au", "Ga", "Ga", "Au", "Au", "Ga", "Ga", "Ga", "Ga", "Ga", "Ga", "Ga", "Au", "Au", "Au", "Ga", "Ga", "Ga", "Ga", "Ga", "Ga", "Au", "Au", "Au", "Ga", "Ga", "Ga", "Ga", "Ga", "Ga", "Au", "Au", "Au", "Ga", "Ga", "Ga"], "cartesian_positions_angstrom": [[5.964, 6.887, -15.924], [3.674, 5.371, -15.922], [6.179, 1.556, -15.658], [3.461, 10.703, -15.657], [6.264, 4.276, -15.685], [3.375, 7.983, -15.686], [0.852, 8.86, -15.61], [1.094, 3.397, -15.609], [0.973, 0.689, -15.635], [4.733, 3.187, -13.965], [4.902, 9.07, -13.963], [7.036, 7.719, -13.741], [2.601, 4.538, -13.741], [7.65, 5.219, -13.629], [1.988, 7.037, -13.631], [7.301, 10.661, -13.614], [2.335, 1.592, -13.611], [4.819, 0.69, -13.342], [7.523, 3.93, -11.581], [2.111, 8.323, -11.58], [5.567, 2.563, -11.553], [4.067, 9.688, -11.553], [3.698, 4.035, -11.508], [5.936, 8.217, -11.508], [1.8, 2.628, -11.479], [0.142, 9.624, -11.48], [7.706, 5.403, -9.711], [1.925, 6.846, -9.713], [5.796, 6.769, -9.671], [3.834, 5.48, -9.67], [5.758, 1.364, -9.551], [3.873, 10.886, -9.551], [1.933, 1.336, -9.543], [0.004, 0.034, -9.542], [5.772, 8.126, -7.721], [1.903, 8.132, -7.722], [3.855, 4.12, -7.721], [0.032, 4.114, -7.72], [5.788, 2.773, -7.685], [1.948, 2.745, -7.675], [3.838, 9.473, -7.688], [7.68, 9.501, -7.676], [5.774, 6.796, -5.774], [5.77, 1.371, -5.779], [1.923, 6.802, -5.775], [1.931, 1.36, -5.769], [-0.001, 0.003, -5.768], [0.007, 5.442, -5.773], [3.852, -0.009, -5.779], [3.849, 5.447, -5.773], [0.0, 9.519, -3.846], [0.0, 4.08, -3.846], [3.846, 9.519, -3.846], [3.846, 4.08, -3.846], [1.923, 2.72, -3.846], [1.923, 8.159, -3.846], [5.77, 2.72, -3.846], [5.77, 8.159, -3.846], [1.923, 1.36, -1.923], [1.923, 6.8, -1.923], [5.77, 1.36, -1.923], [5.77, 6.8, -1.923], [3.846, 5.44, -1.923], [3.846, 0.0, -1.923], [0.0, 5.44, -1.923], [0.0, 0.0, -1.923], [3.846, 4.08, 0.0], [3.846, 9.519, 0.0], [0.0, 4.08, 0.0], [0.0, 9.519, 0.0], [5.77, 8.159, 0.0], [5.77, 2.72, 0.0], [1.923, 8.159, 0.0], [1.923, 2.72, 0.0], [5.77, 6.8, 1.923], [5.77, 1.36, 1.923], [1.923, 6.8, 1.923], [1.923, 1.36, 1.923], [0.0, 0.0, 1.923], [0.0, 5.44, 1.923], [3.846, 0.0, 1.923], [3.846, 5.44, 1.923], [0.0, 9.519, 3.846], [0.0, 4.08, 3.846], [3.846, 9.519, 3.846], [3.846, 4.08, 3.846], [1.923, 2.72, 3.846], [1.923, 8.159, 3.846], [5.77, 2.72, 3.846], [5.77, 8.159, 3.846], [1.921, 1.353, 5.773], [1.917, 6.809, 5.778], [5.762, 1.358, 5.773], [5.77, 6.796, 5.767], [3.838, 5.44, 5.768], [3.846, -0.001, 5.773], [-0.001, 5.428, 5.779], [-0.005, 0.004, 5.773], [7.673, 4.027, 7.684], [3.821, 4.055, 7.673], [5.783, 8.179, 7.673], [1.931, 8.207, 7.685], [3.867, 9.548, 7.719], [-0.003, 9.554, 7.719], [5.737, 2.686, 7.72], [1.914, 2.68, 7.72], [3.835, 5.465, 9.54], [5.764, 6.766, 9.538], [0.011, 5.438, 9.548], [1.896, 6.794, 9.548], [7.666, 0.032, 9.669], [1.935, 1.319, 9.668], [5.756, 1.397, 9.708], [3.844, 10.833, 9.71], [3.969, 4.173, 11.476], [5.626, 8.055, 11.476], [2.07, 2.767, 11.503], [7.525, 9.461, 11.503], [0.201, 4.238, 11.548], [1.701, 7.99, 11.551], [5.938, 2.871, 11.576], [3.657, 9.356, 11.576], [0.948, 6.11, 13.338], [6.157, 7.014, 13.606], [3.429, 5.203, 13.61], [5.81, 1.581, 13.623], [3.778, 10.643, 13.626], [6.42, 9.96, 13.733], [3.166, 2.262, 13.736], [1.032, 3.611, 13.957], [0.86, 8.608, 13.959], [4.793, 6.112, 15.628], [4.912, 8.819, 15.601], [4.672, 3.404, 15.602], [2.389, 9.698, 15.678], [7.194, 2.527, 15.678], [7.28, 5.245, 15.65], [2.305, 6.978, 15.65], [7.493, 10.796, 15.914], [2.088, 1.429, 15.914], [6.101, 7.051, 17.737], [0.94, 3.453, 17.741], [3.625, 10.689, 17.78], [0.944, 6.114, 17.734], [3.471, 2.514, 17.844], [6.108, 9.713, 17.842], [0.947, 8.774, 17.741], [3.479, 5.176, 17.736], [5.954, 1.539, 17.779], [2.269, 7.04, 19.847], [4.851, 3.484, 19.846], [7.473, 10.733, 19.846], [4.788, 6.116, 19.846], [7.313, 2.521, 19.846], [2.262, 9.71, 19.846], [4.725, 8.748, 19.846], [7.306, 5.191, 19.846], [2.101, 1.498, 19.846], [6.096, 7.055, 21.958], [0.935, 3.457, 21.953], [3.62, 10.692, 21.914], [0.939, 6.118, 21.96], [3.467, 2.519, 21.849], [6.104, 9.717, 21.85], [0.943, 8.779, 21.953], [3.475, 5.181, 21.957], [5.95, 1.543, 21.914]]}}, {"contact_face": "(111)", "contact_strains_percent": [3.0, 0.9], "area_angstrom2": 83.7, "formula": "Au19Ga34Si111", "electron_barrier_eV": 0.74, "hole_barrier_eV": 0.38, "interface_energy_J_per_m2": 0.86, "k_mesh": [4, 4, 1], "largest_force_eV_per_angstrom": 0.076, "relaxation_settled": true, "thickest_mixed_layer_angstrom": 0.2, "contact_atoms": 53, "contact_atoms_over_3.6_angstrom_from_the_semiconductors": 35, "structure_from_the_learned_potential": {"lattice_angstrom": [[-7.693, 0.0, 0.0], [-3.846, -10.879, 0.0], [-1.89, -4.573, 39.248]], "species": ["Ga", "Ga", "Ga", "Ga", "Ga", "Ga", "Ga", "Au", "Au", "Ga", "Au", "Ga", "Au", "Si", "Si", "Si", "Si", "Si", "Si", "Si", "Si", "Si", "Si", "Si", "Si", "Si", "Si", "Si", "Si", "Si", "Si", "Si", "Si", "Si", "Si", "Si", "Si", "Si", "Si", "Si", "Si", "Si", "Si", "Si", "Si", "Si", "Si", "Si", "Si", "Si", "Si", "Si", "Si", "Si", "Si", "Si", "Si", "Si", "Si", "Si", "Si", "Si", "Si", "Si", "Si", "Si", "Si", "Si", "Si", "Si", "Si", "Si", "Si", "Si", "Si", "Si", "Si", "Si", "Si", "Si", "Si", "Si", "Si", "Si", "Si", "Si", "Si", "Si", "Si", "Si", "Si", "Si", "Si", "Si", "Si", "Si", "Si", "Si", "Si", "Si", "Si", "Si", "Si", "Si", "Si", "Si", "Si", "Si", "Si", "Si", "Si", "Si", "Si", "Si", "Si", "Si", "Si", "Si", "Si", "Si", "Si", "Si", "Ga", "Si", "Si", "Ga", "Ga", "Ga", "Ga", "Au", "Au", "Au", "Au", "Au", "Ga", "Ga", "Ga", "Ga", "Ga", "Ga", "Ga", "Ga", "Ga", "Ga", "Au", "Au", "Au", "Au", "Au", "Ga", "Ga", "Ga", "Ga", "Ga", "Ga", "Ga", "Ga", "Ga", "Ga", "Au", "Au", "Au", "Au", "Au"], "cartesian_positions_angstrom": [[-7.404, -2.121, -17.667], [-7.396, -10.656, -17.491], [-3.533, -8.525, -17.566], [-3.579, -4.294, -17.285], [-7.379, -6.331, -17.229], [-5.34, -9.515, -15.87], [-1.77, -3.238, -15.709], [-3.565, -1.314, -15.459], [-0.406, -1.041, -15.493], [-9.287, -8.132, -15.464], [-3.926, -7.037, -15.466], [-5.864, -2.35, -15.318], [-6.785, -7.479, -14.994], [-3.799, -5.527, -13.6], [-1.796, -4.287, -13.542], [-7.529, -5.618, -13.542], [-5.705, -4.099, -13.553], [-3.958, -10.675, -13.465], [-9.604, -9.505, -13.456], [-3.866, -0.029, -13.442], [-5.952, -9.333, -13.354], [-1.873, -2.79, -11.657], [-5.78, -2.72, -11.615], [-7.709, -1.326, -11.624], [-3.812, -1.426, -11.568], [-3.832, -6.762, -11.57], [-9.591, -8.122, -11.544], [-7.674, -6.748, -11.481], [-5.771, -8.083, -11.408], [-1.917, -4.044, -9.644], [-9.595, -9.529, -9.646], [-5.772, -4.047, -9.646], [-3.826, -0.029, -9.644], [-7.675, -0.019, -9.644], [-3.84, -5.407, -9.642], [-5.749, -9.543, -9.58], [-7.698, -5.396, -9.581], [-9.609, -8.162, -7.714], [-3.837, -6.786, -7.716], [-1.919, -2.7, -7.707], [-5.76, -2.712, -7.702], [-5.761, -8.155, -7.681], [-7.68, -1.352, -7.701], [-3.842, -1.347, -7.693], [-7.687, -6.794, -7.686], [-9.614, -9.51, -5.778], [-5.764, -9.516, -5.764], [-5.764, -4.077, -5.778], [-1.92, -4.071, -5.783], [-7.691, -5.435, -5.765], [-3.84, -5.44, -5.777], [-3.845, 0.008, -5.768], [0.005, 0.003, -5.772], [-7.693, -6.8, -3.846], [-3.846, -6.8, -3.846], [-3.846, -1.36, -3.846], [-7.693, -1.36, -3.846], [-5.77, -2.72, -3.846], [-1.923, -2.72, -3.846], [-5.77, -8.159, -3.846], [-9.616, -8.159, -3.846], [-5.77, -4.08, -1.923], [-1.923, -4.08, -1.923], [-5.77, -9.519, -1.923], [-9.616, -9.519, -1.923], [-3.846, 0.0, -1.923], [0.0, 0.0, -1.923], [-3.846, -5.44, -1.923], [-7.693, -5.44, -1.923], [-3.846, -1.36, 0.0], [-7.693, -1.36, 0.0], [-3.846, -6.8, 0.0], [-7.693, -6.8, 0.0], [-5.77, -8.159, 0.0], [-9.616, -8.159, 0.0], [-1.923, -2.72, 0.0], [-5.77, -2.72, 0.0], [-5.77, -9.519, 1.923], [-9.616, -9.519, 1.923], [-1.923, -4.08, 1.923], [-5.77, -4.08, 1.923], [-3.846, -5.44, 1.923], [-7.693, -5.44, 1.923], [0.0, 0.0, 1.923], [-3.846, 0.0, 1.923], [-3.846, -6.8, 3.846], [-7.693, -6.8, 3.846], [-7.693, -1.36, 3.846], [-3.846, -1.36, 3.846], [-1.923, -2.72, 3.846], [-5.77, -2.72, 3.846], [-9.616, -8.159, 3.846], [-5.77, -8.159, 3.846], [-1.921, -4.08, 5.777], [-5.781, -4.069, 5.798], [-9.615, -9.519, 5.768], [-5.774, -9.522, 5.779], [-0.001, 0.0, 5.788], [-3.85, -0.002, 5.763], [-7.695, -5.45, 5.78], [-3.855, -5.431, 5.742], [-3.86, -6.82, 7.621], [-3.851, -1.362, 7.679], [-1.914, -2.7, 7.694], [-7.696, -6.808, 7.715], [-9.63, -8.183, 7.708], [-7.698, -1.338, 7.738], [-5.785, -2.704, 7.745], [-5.777, -8.189, 7.73], [-3.855, -5.367, 9.432], [-1.914, -4.061, 9.611], [-9.674, -9.596, 9.621], [-3.866, -0.014, 9.601], [-7.671, -5.401, 9.623], [-5.756, -9.567, 9.676], [-5.752, -4.017, 9.722], [-7.736, -0.098, 9.758], [-3.826, -6.691, 11.293], [-9.683, -8.119, 11.428], [-7.681, -6.889, 11.423], [-3.882, -1.361, 11.507], [-5.69, -8.129, 11.555], [-7.75, -1.687, 11.686], [-2.192, -2.966, 11.704], [-5.675, -2.865, 11.862], [-3.22, -4.9, 12.886], [-3.075, 0.03, 13.374], [-10.518, -8.705, 13.623], [-6.915, -6.229, 13.598], [-5.524, -8.734, 13.957], [-5.463, -4.136, 13.997], [-1.464, -2.011, 14.04], [-9.414, -6.359, 14.506], [-5.388, 0.136, 14.548], [-8.006, -4.152, 14.949], [-0.256, 0.038, 14.895], [-4.138, -2.146, 14.956], [-4.313, -6.52, 14.929], [-7.941, -8.506, 15.068], [-5.461, -0.122, 17.07], [-5.475, -8.806, 16.659], [-9.306, -6.621, 17.055], [-5.499, -4.393, 16.642], [-1.636, -2.26, 16.659], [-4.143, -2.315, 17.613], [-0.362, -0.111, 17.538], [-7.988, -8.799, 17.684], [-4.237, -6.625, 17.538], [-8.006, -4.404, 17.625], [-10.635, -8.81, 18.441], [-6.709, -6.593, 18.467], [-2.909, -4.462, 18.357], [-6.726, -2.266, 18.456], [-2.85, -0.108, 18.39], [-4.228, -2.172, 20.211], [-0.342, -0.083, 20.196], [-8.055, -8.795, 20.283], [-4.225, -6.636, 20.177], [-7.995, -4.443, 20.242], [-2.877, -4.432, 20.958], [-6.741, -2.218, 21.131], [-2.919, -0.031, 21.036], [-10.626, -8.85, 21.097], [-6.7, -6.654, 21.167]]}, "structure_relaxed_in_r2scan": {"lattice_angstrom": [[-7.693, 0.0, 0.0], [-3.846, -10.879, 0.0], [-1.864, -4.482, 39.323]], "species": ["Ga", "Ga", "Ga", "Ga", "Ga", "Ga", "Ga", "Au", "Au", "Ga", "Au", "Ga", "Au", "Si", "Si", "Si", "Si", "Si", "Si", "Si", "Si", "Si", "Si", "Si", "Si", "Si", "Si", "Si", "Si", "Si", "Si", "Si", "Si", "Si", "Si", "Si", "Si", "Si", "Si", "Si", "Si", "Si", "Si", "Si", "Si", "Si", "Si", "Si", "Si", "Si", "Si", "Si", "Si", "Si", "Si", "Si", "Si", "Si", "Si", "Si", "Si", "Si", "Si", "Si", "Si", "Si", "Si", "Si", "Si", "Si", "Si", "Si", "Si", "Si", "Si", "Si", "Si", "Si", "Si", "Si", "Si", "Si", "Si", "Si", "Si", "Si", "Si", "Si", "Si", "Si", "Si", "Si", "Si", "Si", "Si", "Si", "Si", "Si", "Si", "Si", "Si", "Si", "Si", "Si", "Si", "Si", "Si", "Si", "Si", "Si", "Si", "Si", "Si", "Si", "Si", "Si", "Si", "Si", "Si", "Si", "Si", "Si", "Ga", "Si", "Si", "Ga", "Ga", "Ga", "Ga", "Au", "Au", "Au", "Au", "Au", "Ga", "Ga", "Ga", "Ga", "Ga", "Ga", "Ga", "Ga", "Ga", "Ga", "Au", "Au", "Au", "Au", "Au", "Ga", "Ga", "Ga", "Ga", "Ga", "Ga", "Ga", "Ga", "Ga", "Ga", "Au", "Au", "Au", "Au", "Au"], "cartesian_positions_angstrom": [[-7.484, -2.171, -17.66], [-7.384, -10.739, -17.529], [-3.552, -8.599, -17.526], [-3.614, -4.322, -17.197], [-7.394, -6.361, -17.246], [-5.366, -9.64, -15.864], [-1.75, -3.268, -15.762], [-3.557, -1.309, -15.408], [-0.366, -1.108, -15.426], [-9.306, -8.139, -15.481], [-3.928, -7.013, -15.466], [-5.837, -2.377, -15.322], [-6.797, -7.517, -14.997], [-3.794, -5.525, -13.586], [-1.79, -4.293, -13.542], [-7.529, -5.631, -13.535], [-5.705, -4.122, -13.567], [-3.952, -10.642, -13.46], [-9.601, -9.478, -13.448], [-3.872, 0.002, -13.425], [-5.945, -9.32, -13.316], [-1.874, -2.785, -11.668], [-5.784, -2.724, -11.638], [-7.713, -1.322, -11.637], [-3.817, -1.425, -11.571], [-3.826, -6.757, -11.56], [-9.59, -8.114, -11.535], [-7.683, -6.734, -11.463], [-5.772, -8.058, -11.388], [-1.915, -4.033, -9.648], [-9.599, -9.532, -9.649], [-5.774, -4.037, -9.654], [-3.83, -0.032, -9.647], [-7.677, -0.02, -9.653], [-3.838, -5.394, -9.646], [-5.755, -9.545, -9.585], [-7.698, -5.384, -9.574], [-9.611, -8.161, -7.719], [-3.84, -6.784, -7.723], [-1.92, -2.698, -7.708], [-5.759, -2.71, -7.706], [-5.76, -8.157, -7.684], [-7.681, -1.353, -7.706], [-3.843, -1.345, -7.692], [-7.687, -6.795, -7.689], [-9.616, -9.508, -5.778], [-5.763, -9.515, -5.764], [-5.763, -4.078, -5.781], [-1.919, -4.073, -5.784], [-7.69, -5.438, -5.768], [-3.839, -5.443, -5.78], [-3.846, 0.01, -5.769], [0.006, 0.003, -5.776], [-7.693, -6.8, -3.846], [-3.846, -6.8, -3.846], [-3.846, -1.36, -3.846], [-7.693, -1.36, -3.846], [-5.77, -2.72, -3.846], [-1.923, -2.72, -3.846], [-5.77, -8.159, -3.846], [-9.616, -8.159, -3.846], [-5.77, -4.08, -1.923], [-1.923, -4.08, -1.923], [-5.77, -9.519, -1.923], [-9.616, -9.519, -1.923], [-3.846, 0.0, -1.923], [0.0, 0.0, -1.923], [-3.846, -5.44, -1.923], [-7.693, -5.44, -1.923], [-3.846, -1.36, 0.0], [-7.693, -1.36, 0.0], [-3.846, -6.8, 0.0], [-7.693, -6.8, 0.0], [-5.77, -8.159, 0.0], [-9.616, -8.159, 0.0], [-1.923, -2.72, 0.0], [-5.77, -2.72, 0.0], [-5.77, -9.519, 1.923], [-9.616, -9.519, 1.923], [-1.923, -4.08, 1.923], [-5.77, -4.08, 1.923], [-3.846, -5.44, 1.923], [-7.693, -5.44, 1.923], [0.0, 0.0, 1.923], [-3.846, 0.0, 1.923], [-3.846, -6.8, 3.846], [-7.693, -6.8, 3.846], [-7.693, -1.36, 3.846], [-3.846, -1.36, 3.846], [-1.923, -2.72, 3.846], [-5.77, -2.72, 3.846], [-9.616, -8.159, 3.846], [-5.77, -8.159, 3.846], [-1.918, -4.085, 5.772], [-5.777, -4.074, 5.793], [-9.612, -9.518, 5.768], [-5.771, -9.523, 5.772], [0.003, 0.005, 5.78], [-3.846, -0.001, 5.76], [-7.691, -5.455, 5.78], [-3.852, -5.432, 5.738], [-3.854, -6.829, 7.61], [-3.845, -1.365, 7.671], [-1.905, -2.699, 7.681], [-7.691, -6.816, 7.712], [-9.626, -8.187, 7.711], [-7.688, -1.345, 7.716], [-5.778, -2.706, 7.73], [-5.771, -8.189, 7.717], [-3.851, -5.373, 9.419], [-1.896, -4.075, 9.58], [-9.672, -9.6, 9.618], [-3.857, -0.01, 9.585], [-7.654, -5.409, 9.609], [-5.739, -9.573, 9.646], [-5.741, -4.021, 9.7], [-7.73, -0.113, 9.735], [-3.819, -6.703, 11.285], [-9.668, -8.134, 11.437], [-7.657, -6.888, 11.418], [-3.885, -1.376, 11.479], [-5.678, -8.142, 11.507], [-7.761, -1.732, 11.622], [-2.203, -2.99, 11.677], [-5.674, -2.873, 11.823], [-3.269, -4.891, 12.874], [-3.067, -0.018, 13.341], [-10.506, -8.725, 13.641], [-7.017, -6.224, 13.624], [-5.568, -8.77, 13.909], [-5.508, -4.139, 13.974], [-1.48, -2.08, 14.011], [-9.487, -6.403, 14.568], [-5.413, 0.04, 14.519], [-8.013, -4.198, 15.055], [-0.308, 0.007, 14.898], [-4.117, -2.192, 14.982], [-4.406, -6.55, 14.919], [-7.953, -8.58, 15.139], [-5.432, -0.05, 17.068], [-5.48, -8.78, 16.602], [-9.28, -6.578, 17.093], [-5.488, -4.367, 16.626], [-1.651, -2.236, 16.609], [-4.114, -2.286, 17.619], [-0.359, -0.112, 17.558], [-7.942, -8.75, 17.76], [-4.238, -6.612, 17.508], [-7.967, -4.344, 17.71], [-10.625, -8.78, 18.49], [-6.668, -6.568, 18.6], [-2.884, -4.456, 18.413], [-6.665, -2.245, 18.556], [-2.84, -0.089, 18.478], [-4.232, -2.099, 20.217], [-0.356, -0.058, 20.225], [-8.05, -8.735, 20.338], [-4.224, -6.596, 20.168], [-8.016, -4.403, 20.308], [-2.891, -4.364, 20.978], [-6.731, -2.19, 21.221], [-2.922, 0.016, 21.13], [-10.641, -8.834, 21.111], [-6.719, -6.621, 21.276]]}}], "notes_on_the_results": {"notes": ["the search could add or remove atoms at the chemical potentials given, as if from a reservoir, and the interface energy includes what that gained; had the two crystals been their only source, with pure elements left over, the same cells would give 0.84 J/m², or less if those elements reacted in turn"]}, "run_times": ["structure search with the learned potential PET-MAD, 3 runs (164 to 218 atoms): 590 to 741 s each on 16 vCPUs (AMD EPYC, Intel Xeon).", "r²SCAN relaxation in our DFT code, 2 runs (164 to 167 atoms): 112 to 129 s each on 16 vCPUs (AMD EPYC).", "r²SCAN single point in our DFT code (167 atoms): 1,668 s on 16 vCPUs (Intel Xeon).", "r²SCAN single point in our DFT code (164 atoms): 197 s on 16 vCPUs (AMD EPYC)."]}